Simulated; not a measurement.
{"formula": "Y8Mg2In", "space_group": "C2/m", "property": "relaxed structure and formation energy", "method": {"name": "r²SCAN", "program": "dft", "known_error": "On alloys and other crystals with few anions or none in our tests, it missed measured formation enthalpies by 0.05 eV per atom and volumes by 1.5% on average. Its competing phases and elements may have used any of our builds. Put on one zero, their energies agreed within 0.13 meV per atom in nine of ten, but about one magnetic run in fifty ended in another state."}, "notes": ["A learned potential took the relaxation's first steps, and DFT finished it. No distortion of lower symmetry was looked for, except any that an order of spins or orbitals brings, so the crystal may be unstable against one.", "The hull is built from a list of measured and predicted phases of these elements, in the same method. Most of those were relaxed by a learned potential and then loosely by DFT, which in a few left the potential's cell as it was.", "In our tests the cohesive energies of 22 transition metals missed by 0.4 eV per atom on average, and a compound carries its elements' errors in proportion.", "The states at the Fermi level are averaged over about 0.1 eV.", "A label such as Y1 counts that element's sites, in the structure's order.", "The formation energy is relative to hcp Y (ferromagnetic in r²SCAN, unlike the real metal; the moments lower that metal by about 40 meV per Y atom), hcp Mg and tetragonal In.", "Our list of phases has no other structure of this formula, so none was compared."], "caution": "Some of these results are doubtful; see the notes after them.", "values": {"formation_energy_eV_per_atom": -0.139, "energy_above_hull_meV_per_atom": 36, "cohesive_energy_eV_per_atom": 3.67, "band_gap_eV": 0.0, "states_at_fermi_level_per_eV_per_atom": 0.84, "unenhanced_sommerfeld_coefficient_mJ_per_K2_per_mol_of_atoms": 1.99, "density_g_per_cm3": 4.43, "volume_Å3_per_atom": 29.82, "magnetic_order": "ferromagnetic", "kind_of_order_is_decided_in_this_method": false, "net_moment_μB_per_formula_unit": 0.3, "dimensions_of_bonding": 3, "is_polar": false, "nearest_neighbours_Å": {"Y–Mg": 3.2, "Y–In": 3.24}, "neighbours": {"Y1": "3 Mg at 3.29 Å, 1 In at 3.39 Å and 9 Y at 3.51 to 3.93 Å", "Y2": "1 In at 3.24 Å, 1 Mg at 3.27 Å and 9 Y at 3.30 to 3.74 Å", "Y3": "3 Mg (1 at 3.24 and 2 at 3.36 Å), 2 In at 3.34 Å and 9 Y at 3.55 to 3.98 Å", "Y4": "1 Mg at 3.20 Å and 10 Y at 3.28 to 3.81 Å", "Mg": "8 Y at 3.20 to 3.36 Å and 2 Mg at 3.66 Å", "In": "8 Y (2 at 3.24, 4 at 3.34 and 2 at 3.39 Å) [cube]"}, "lowest_mixture_of_other_formulas": [{"formula": "YMg", "space_group": "Pm-3m", "share_of_atoms": 0.364, "formation_energy_eV_per_atom": -0.112, "structure_is_from": "the Materials Project"}, {"formula": "Y", "share_of_atoms": 0.364}, {"formula": "Y2In", "space_group": "P6_3/mmc", "share_of_atoms": 0.273, "formation_energy_eV_per_atom": -0.495, "structure_is_from": "the Materials Project"}], "energy_above_that_mixture_meV_per_atom": 36}, "structure": {"cell": {"a": 16.474, "b": 5.358, "c": 8.612, "beta": 120.34}, "sites": [["Y", "4i", 0.0942, 0, 0.4523], ["Y", "4i", 0.1812, 0, 0.9466], ["Y", "4i", 0.3635, 0, 0.8164], ["Y", "4i", 0.4348, 0, 0.2802], ["Mg", "4i", 0.2733, 0, 0.3832], ["In", "2a", 0, 0, 0]], "relaxed_in": "r²SCAN", "before_relaxation": {"source": "a calculated one from the Alexandria database", "space_group": "C2/m", "cell": {"a": 16.411, "b": 5.365, "c": 8.583, "beta": 120.53}, "sites": [["Y", "4i", 0.0936, 0, 0.4536], ["Y", "4i", 0.1817, 0, 0.9468], ["Y", "4i", 0.3633, 0, 0.8168], ["Y", "4i", 0.4345, 0, 0.2795], ["Mg", "4i", 0.2728, 0, 0.3838], ["In", "2a", 0, 0, 0]]}}, "notes_on_the_results": {"notes": ["The relaxed crystal is itself among the listed phases, one from Alexandria.", "The magnetic order is undecided, since the lowest states are too close to rank with confidence. DFT often gives a metal weak moments that the real one lacks, so this one's may not be real."]}, "run_times": {"relaxation_and_ground_state": ["The learned potential PET-MAD, first guess at the structure, which DFT may not use (11 atoms): 13 s on 4 vCPUs (AMD EPYC).", "r²SCAN single point, 2 runs (11 atoms): 14 s (135 k-points, light settings) and 43 s (36 k-points, spin-polarised) on 4 vCPUs (AMD EPYC).", "r²SCAN single point, 11 runs (11 atoms): from 12 s (288 k-points) to 43 s (288 k-points, spin-polarised) on 16 vCPUs (AMD EPYC), summing to 3.8 min.", "r²SCAN relaxation (11 atoms, 120 k-points, spin-polarised, 5 steps): 38 s on 16 vCPUs (AMD EPYC).", "r²SCAN single point with band energies (11 atoms, 288 k-points, bands at 204 k-points, spin-polarised): 57 s on 16 vCPUs (AMD EPYC).", "Together these used 90 vCPU-minutes."]}}